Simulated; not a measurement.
{"title": "The residual resistivity of Ta (bcc) with Ti on sites of Ta, 25.0 for each 100 of all its sites", "composition, at.%": {"Ta": 75.0, "Ti": 25.0}, "the perfect crystal": "Ta (bcc), Im-3m (229)", "series": ["The residual resistivity of Ta (bcc) with Ti on sites of Ta", "The residual resistivity of Ta (bcc) with defects, about 25 for each 100 of all the crystal's sites", "The residual resistivity of metals with Ti on sites of the host, about 25 for each 100 of all the crystal's sites"], "method": "The Kubo–Greenwood formula, summed by our own script on the levels and velocities of plane-wave PAW DFT in VASP 6.6.1, in r²SCAN, PBEsol and LDA, all on structures that PBEsol relaxed at 400 eV on 2×2×2 k-points. Each method has one self-consistent run on each cell, on 8 other inequivalent k-points, at 400 eV, with a Gaussian smearing of 0.1 eV and the PBE PAW datasets Ti_pv and Ta. The runs have no spin, and no moments were tried. A periodic cell conducts perfectly by itself, so each one's conductivity, as a mean over directions, was summed with an added scattering rate η of 0.1 to 0.5 eV (a Lorentzian's half width), and fitted to 1/(ρ + aη) + cη. The result is the cells' mean ρ, and the extrapolation is our own. The atoms are at rest, so it leaves out phonons, as well as grain boundaries, surfaces, spin–orbit coupling and localisation beyond the cell.", "structures found by": "Three supercells of different shapes each had 200 Ta sites. In each, 50 random Ta atoms were replaced by Ti. Each cell was shaken and relaxed on the learned potential PET-MAD, and PBEsol then relaxed its atoms and its cell. The disorder is frozen in, and wasn't annealed. We didn't calculate whether the crystal would hold so much, or would hold it in this form, so a real film may instead have other defects, clusters or a second phase.", "our tests": "We compared about 680 of our results with about 3 defects for each 100 sites, in PBEsol, with the dilute limit by another method and program, which they needn't match exactly. In hosts with ample carriers, about 530 defects with no spin gave a median of 0.99 times that limit, with four fifths between 0.78 and 1.22 times, and all between 0.3 and 2.5. Another 70 weak scatterers, whose limit is under 5 µΩ·cm, gave 0.8 to 2.3 times, and 34 that were run with spin 0.2 to 1.9. In semimetals and other hosts with few carriers, 46 gave 0.1 to 3.3 times. That leaves out the cases that we call unresolved and ten whose guests lay in another place, and no larger amount was compared. The functionals share these errors, so their spread is no bound on them.", "lab check": "This method narrowly passed its lab check on crystals. r²SCAN (or PBEsol, for three with moments) was off by a factor of 1.32 on average, where our limit for passing is 1.35, against the measured residual resistivities of 21 crystals with 2 to 26% of vacancies or solutes. It gave 0.6 to 1.3 times the measured value, but 3.5 times for one nitride whose perfect crystal is unstable. It put in the right order all ten pairs that differ only in amount, and whose measured values differ by over 20%. None had interstitials or exchanged atoms, and none was of NiAl, TiN, Ru, Mo, Rh or Ir.", "doubts": ["Spin–orbit coupling, which these values lack, raised the resistivity of a lone defect of their sort by 35% in our other runs."], "results": {"r²SCAN": {"the residual resistivity, in µΩ·cm": 15.2, "the same from each cell alone, µΩ·cm": [16.2, 14.9, 14.4], "the same from η of 0.2 to 0.6 eV, µΩ·cm": 15.9, "the same for the perfect crystal, which should give zero, µΩ·cm": 0.0, "states at the Fermi level, per eV and atom": 1.5, "the perfect crystal's states there": 1.2}, "PBEsol": {"the residual resistivity, in µΩ·cm": 13.8, "the same from each cell alone, µΩ·cm": [14.8, 13.7, 12.8], "the same from η of 0.2 to 0.6 eV, µΩ·cm": 14.5, "the same for the perfect crystal, which should give zero, µΩ·cm": 0.0, "states at the Fermi level, per eV and atom": 1.6, "the perfect crystal's states there": 1.3}, "LDA": {"the residual resistivity, in µΩ·cm": 13.2, "the same from each cell alone, µΩ·cm": [14.1, 12.9, 12.5], "the same from η of 0.2 to 0.6 eV, µΩ·cm": 13.8, "the same for the perfect crystal, which should give zero, µΩ·cm": 0.0, "states at the Fermi level, per eV and atom": 1.6, "the perfect crystal's states there": 1.3}}, "the methods' range, as % of their mean": 14, "the resistivity over the number of defects for each 100 of all the sites, µΩ·cm": {"r²SCAN": 0.61, "PBEsol": 0.55, "LDA": 0.53}, "each element's rough share of the states at the Fermi level within the atoms' spheres, in r²SCAN, %": {"Ta": 71, "Ti": 29}, "the relaxed cells, in PBEsol": {"density, g/cm³": 14.2, "the perfect crystal's density, g/cm³": 17.1, "swelling over the perfect crystal with as many sites, % by volume (unsure by 0.5 points or more)": -1.4, "the largest principal strain of any cell against the perfect crystal, at equal volumes, % (unsure by up to 2 points)": 0.4, "rms move of the atoms from their sites, Å": 0.03, "shortest and typical distance from an atom of the first element to the nearest of the second, Å": {"Ti–Ti": [2.78, 2.84], "Ti–Ta": [2.77, 2.8], "Ta–Ta": [2.76, 2.8]}}, "the first cell": {"vectors, Å": [[-3.26, -6.523, -13.044], [3.253, -13.03, 6.516], [-14.642, -1.631, 4.885]], "atoms, Å": [["Ti", -11.42, -14.67, -4.89], ["Ti", -4.9, -8.14, -11.41], ["Ti", -9.77, -16.34, -3.28], ["Ti", -8.1, -14.65, -4.93], ["Ti", -3.27, -9.79, -9.77], ["Ti", -4.9, -14.67, -4.89], ["Ti", -16.26, -9.75, -6.54], ["Ti", -11.4, -8.15, -8.15], ["Ti", -14.63, -14.67, -1.64], ["Ti", -9.77, -13.02, -3.25], ["Ti", -6.51, -9.79, -6.52], ["Ti", -9.78, -16.29, -0.01], ["Ti", -8.07, -14.66, -1.6], ["Ti", -16.25, -9.79, -3.24], ["Ti", -4.92, -14.67, -1.65], ["Ti", -3.22, -13.03, -3.31], ["Ti", -3.26, -16.28, -0.01], ["Ti", 0.04, -16.29, -0.02], ["Ti", -13.04, -9.8, -3.26], ["Ti", -6.54, -6.51, -6.56], ["Ti", -4.87, -8.17, -4.86], ["Ti", -3.23, -6.51, -6.55], ["Ti", -9.78, -16.29, 3.26], ["Ti", -4.91, -11.4, -1.69], ["Ti", -3.24, -13.06, 0.05], ["Ti", -1.62, -11.43, -1.63], ["Ti", -14.64, -11.4, 1.59], ["Ti", -13.04, -6.51, -3.27], ["Ti", -11.36, -8.18, -1.61], ["Ti", -4.9, -4.85, -4.9], ["Ti", -3.25, -6.51, -3.25], ["Ti", -9.76, -16.29, 6.5], ["Ti", -4.91, -11.41, 1.65], ["Ti", -3.25, -9.76, -0.02], ["Ti", -4.89, -14.65, 4.87], ["Ti", 1.61, -11.4, 1.6], ["Ti", -13.07, -6.52, 0.01], ["Ti", -11.35, -4.87, -1.64], ["Ti", -13.04, -9.77, 3.27], ["Ti", -11.37, -8.13, 1.59], ["Ti", -6.51, -3.25, -3.26], ["Ti", -9.75, -9.77, 3.26], ["Ti", -11.41, -14.66, 8.15], ["Ti", -9.73, -13.01, 6.5], ["Ti", -1.64, -11.4, 4.87], ["Ti", -9.78, -3.28, 0.01], ["Ti", -9.77, -9.79, 6.5], ["Ti", -9.74, -13.03, 9.78], ["Ti", -8.14, -1.62, 1.64], ["Ti", -4.89, -1.63, 1.64], ["Ta", -9.8, -19.52, -3.27], ["Ta", -8.15, -17.94, -4.91], ["Ta", -6.51, -16.32, -6.53], ["Ta", -6.52, -19.52, -3.27], ["Ta", -4.89, -17.92, -4.9], ["Ta", -3.25, -16.31, -6.53], ["Ta", -1.63, -14.67, -8.16], ["Ta", -1.63, -17.95, -4.88], ["Ta", -14.64, -14.67, -4.88], ["Ta", -13.04, -13.06, -6.53], ["Ta", -14.65, -17.91, -1.64], ["Ta", -13.02, -16.33, -3.28], ["Ta", -9.78, -13.04, -6.52], ["Ta", -8.15, -11.4, -8.16], ["Ta", -6.5, -9.78, -9.75], ["Ta", -13.03, -19.58, -0.03], ["Ta", -11.4, -17.92, -1.63], ["Ta", -6.51, -13.01, -6.53], ["Ta", -4.88, -11.41, -8.15], ["Ta", -8.14, -17.93, -1.63], ["Ta", -6.53, -16.31, -3.27], ["Ta", -3.24, -13.04, -6.51], ["Ta", -1.64, -11.39, -8.14], ["Ta", -4.9, -17.9, -1.64], ["Ta", -3.25, -16.29, -3.25], ["Ta", -1.64, -14.68, -4.89], ["Ta", 0.0, -16.3, -3.24], ["Ta", -14.62, -8.15, -8.16], ["Ta", -14.66, -11.42, -4.9], ["Ta", -13.05, -9.79, -6.5], ["Ta", -13.01, -13.01, -3.26], ["Ta", -11.4, -11.43, -4.91], ["Ta", -9.75, -9.78, -6.52], ["Ta", -8.17, -8.15, -8.18], ["Ta", -6.51, -6.52, -9.75], ["Ta", -13.0, -16.3, 0.0], ["Ta", -11.43, -14.67, -1.67], ["Ta", -8.15, -11.43, -4.9], ["Ta", -4.87, -8.14, -8.17], ["Ta", -3.26, -6.52, -9.74], ["Ta", -11.4, -17.94, 1.62], ["Ta", -6.53, -13.05, -3.26], ["Ta", -4.88, -11.41, -4.87], ["Ta", -3.29, -9.78, -6.54], ["Ta", -8.13, -17.91, 1.64], ["Ta", -6.51, -16.29, 0.0], ["Ta", -1.63, -11.39, -4.89], ["Ta", -1.65, -14.64, -1.64], ["Ta", -0.02, -13.04, -3.28], ["Ta", -14.63, -8.14, -4.9], ["Ta", -13.01, -6.49, -6.49], ["Ta", -14.64, -11.43, -1.59], ["Ta", -11.4, -8.15, -4.9], ["Ta", -9.74, -6.52, -6.52], ["Ta", -13.0, -13.04, 0.0], ["Ta", -11.39, -11.4, -1.62], ["Ta", -9.78, -9.81, -3.28], ["Ta", -8.14, -8.14, -4.88], ["Ta", -4.88, -4.89, -8.14], ["Ta", -12.99, -16.29, 3.25], ["Ta", -11.4, -14.66, 1.63], ["Ta", -9.77, -13.06, -0.03], ["Ta", -8.1, -11.43, -1.64], ["Ta", -6.52, -9.79, -3.29], ["Ta", -8.14, -14.66, 1.6], ["Ta", -6.49, -13.03, -0.01], ["Ta", -3.23, -9.79, -3.25], ["Ta", -1.67, -8.16, -4.91], ["Ta", -6.51, -16.28, 3.24], ["Ta", -4.91, -14.64, 1.64], ["Ta", -1.61, -14.69, 1.61], ["Ta", -0.02, -13.07, 0.0], ["Ta", 1.65, -14.64, 1.61], ["Ta", -16.23, -6.55, -3.27], ["Ta", -14.66, -8.15, -1.62], ["Ta", -13.02, -9.77, -0.02], ["Ta", -9.78, -6.52, -3.27], ["Ta", -8.14, -4.9, -4.89], ["Ta", -13.04, -13.03, 3.28], ["Ta", -11.41, -11.4, 1.63], ["Ta", -9.75, -9.8, 0.0], ["Ta", -8.16, -8.15, -1.65], ["Ta", -6.51, -6.5, -3.27], ["Ta", -11.39, -14.64, 4.89], ["Ta", -9.77, -13.04, 3.26], ["Ta", -8.11, -11.42, 1.61], ["Ta", -6.49, -9.78, -0.02], ["Ta", -4.89, -8.17, -1.68], ["Ta", -1.6, -4.89, -4.88], ["Ta", -8.11, -14.66, 4.87], ["Ta", -6.52, -13.04, 3.24], ["Ta", -1.6, -8.15, -1.63], ["Ta", -3.24, -13.07, 3.21], ["Ta", -1.62, -11.41, 1.63], ["Ta", -0.03, -9.76, 0.0], ["Ta", -1.65, -14.64, 4.9], ["Ta", 0.02, -13.05, 3.26], ["Ta", -14.68, -4.89, -1.63], ["Ta", -14.68, -8.17, 1.61], ["Ta", -9.76, -6.48, 0.0], ["Ta", -8.16, -4.89, -1.65], ["Ta", -11.39, -11.42, 4.86], ["Ta", -8.15, -8.15, 1.6], ["Ta", -6.51, -6.52, -0.01], ["Ta", -4.89, -4.89, -1.65], ["Ta", -3.26, -3.26, -3.27], ["Ta", -8.13, -11.41, 4.88], ["Ta", -6.53, -9.77, 3.26], ["Ta", -4.89, -8.16, 1.62], ["Ta", -3.26, -6.53, -0.03], ["Ta", -1.63, -4.88, -1.63], ["Ta", -8.12, -14.66, 8.16], ["Ta", -6.54, -13.04, 6.51], ["Ta", -4.87, -11.43, 4.86], ["Ta", -3.25, -9.76, 3.24], ["Ta", -1.63, -8.14, 1.62], ["Ta", 0.01, -6.5, 0.0], ["Ta", -3.25, -13.02, 6.53], ["Ta", 0.01, -9.77, 3.26], ["Ta", 0.0, -13.02, 6.51], ["Ta", 1.63, -11.39, 4.87], ["Ta", -14.64, -4.87, 1.63], ["Ta", -13.02, -6.54, 3.23], ["Ta", -11.4, -4.91, 1.62], ["Ta", -13.0, -9.8, 6.49], ["Ta", -11.4, -8.14, 4.87], ["Ta", -9.76, -6.53, 3.25], ["Ta", -8.13, -4.87, 1.63], ["Ta", -6.52, -3.26, -0.03], ["Ta", -11.39, -11.41, 8.14], ["Ta", -8.14, -8.15, 4.91], ["Ta", -6.51, -6.52, 3.25], ["Ta", -4.88, -4.86, 1.62], ["Ta", -3.26, -3.25, -0.01], ["Ta", -1.63, -1.64, -1.62], ["Ta", -8.14, -11.39, 8.14], ["Ta", -6.52, -9.77, 6.53], ["Ta", -4.88, -8.15, 4.9], ["Ta", -3.26, -6.51, 3.26], ["Ta", -1.63, -4.86, 1.62], ["Ta", 0.01, -3.26, -0.01], ["Ta", -1.63, -8.16, 4.9], ["Ta", 0.0, -6.5, 3.26], ["Ta", -13.0, -3.24, 3.25], ["Ta", -13.01, -6.5, 6.51], ["Ta", -11.39, -4.89, 4.88], ["Ta", -9.77, -3.27, 3.23], ["Ta", -8.14, -4.87, 4.89], ["Ta", -6.52, -3.26, 3.26], ["Ta", 3.24, -13.04, 6.48]]}, "run_times": ["relaxations with the learned potential PET-MAD, and not DFT, 4 runs (200 atoms): 28 to 104 s each on 4 vCPUs (AMD EPYC, Intel Xeon).", "PBEsol relaxation, in VASP, 8 runs (200 atoms): 259 to 5,884 s each on 32 vCPUs (AMD EPYC, Intel Xeon).", "r²SCAN single point with optical matrix elements, in VASP, 6 runs (200 atoms): 3,623 to 6,397 s each on 32 vCPUs (AMD EPYC, Intel Xeon).", "PBEsol single point with optical matrix elements, in VASP, 6 runs (200 atoms): 925 to 4,386 s each on 32 vCPUs (AMD EPYC, Intel Xeon).", "LDA single point with optical matrix elements, in VASP, 6 runs (200 atoms): 1,363 to 3,684 s each on 32 vCPUs (AMD EPYC, Intel Xeon)."]}